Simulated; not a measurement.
{"formula": "BaAgZnBi2", "space_group": "I-4m2", "property": "electric field gradients and quadrupole couplings", "method": {"name": "r²SCAN+rVV10", "program": "dft", "known_error": "In our tests on 74 crystals, 83 quadrupole couplings of various elements lay typically 10% from the measured ones, and within 25% four times in five, though small ones can be far off."}, "notes": ["The gradients are for atoms at rest. Vzz is the tensor's principal value of largest size. A coupling is the size of eQVzz/h, for the isotope's tabulated quadrupole moment Q (Stone, IAEA, INDC(NDS)-0833, 2021, and for Bi arXiv:2503.19488). The gradients are calculated with harder PAW data than usual, which can change the gradients at elements other than Bi by about a tenth.", "Spin–orbit coupling is left out, which can move the gradients at and beside Bi. In our tests it moved some heavy elements' by next to nothing, and Bi's in Bi₂Se₃ by over half."], "caution": "Some of these results are doubtful; see the notes after them.", "values": {"sites": {"Ba": {"Vzz_1e21_V_per_m2": 2.8, "asymmetry": 0.0, "isotope": "137Ba", "quadrupole_coupling_size_MHz": 16.0, "highest_NQR_line_MHz": 7.98}, "Ag": {"Vzz_1e21_V_per_m2": -0.69, "asymmetry": 0.0}, "Zn": {"Vzz_1e21_V_per_m2": 0.34, "asymmetry": 0.0, "isotope": "67Zn", "quadrupole_coupling_size_MHz": 1.01, "highest_NQR_line_MHz": 0.303}, "Bi": {"Vzz_1e21_V_per_m2": 33.7, "asymmetry": 0.6, "Vzz_axis": "along c", "isotope": "209Bi", "quadrupole_coupling_size_MHz": 344, "highest_NQR_line_MHz": 55.7}}}, "structure": {"cell": {"a": 4.624, "c": 13.519}, "sites": [["Ba", "2a", 0, 0, 0], ["Ag", "2c", 0, 0.5, 0.25], ["Zn", "2d", 0, 0.5, 0.75], ["Bi", "4e", 0, 0, 0.3749]], "relaxed_in": "r²SCAN+rVV10", "starting_structure": "a calculated one from the Alexandria database"}, "ground_state": {"method": "r²SCAN+rVV10", "program": "dft", "energy_above_hull_meV_per_atom": 95, "magnetic_order": "none"}, "notes_on_the_results": {"notes": ["By Löwdin's projections, Bi's p orbital along the axis of Vzz holds 1.22 electrons, and the two across it 1.36 each on average. These counts move charge from anions to cations, so they compare only between sites with like neighbours, and to about 0.03 electron. In our tests an imbalance of under 0.2 electron followed the gradient poorly.", "At Ba, Ag and Zn, a coarser mesh of k-points may change the gradient by up to a quarter, or by 0.04 × 10²¹ V/m² where it is small.", "The remaining notes are on the crystal's structure and ground state.", "Spin–orbit coupling takes the ground state's density of states at the Fermi level from 0.35 to 0.27 per eV per atom."]}, "run_times": {"this_property": ["r²SCAN+rVV10 single point with electric field gradients (5 atoms, 2,700 k-points, 800 eV cutoff): 53 s on 16 vCPUs (AMD EPYC).", "r²SCAN+rVV10 single point with electric field gradients (5 atoms, 1,600 k-points, 800 eV cutoff): 1.7 min on 4 vCPUs (AMD EPYC).", "r²SCAN+rVV10 single point (5 atoms, 800 k-points): 30 s on 4 vCPUs (AMD EPYC).", "Together these used 23 vCPU-minutes."]}}